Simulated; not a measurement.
{"formula": "Ge3Si13", "space_group": "P1", "property": "Seebeck coefficient against doping and temperature", "of": {"carriers": "holes"}, "method": {"name": "Boltzmann equation at a constant relaxation time, on r²SCAN's bands with spin–orbit coupling", "program": "The DFT code and BoltzTraP2 26.3.1", "known_error": "In our tests on 18 doped crystals with gaps under 1 eV in r²SCAN, it missed 76 measured coefficients by 24 μV/K in the median, and nine in ten by under 100."}, "notes": ["BoltzTraP2 interpolated the bands from 562 k-points that symmetry leaves distinct, and misses further points near the edges by about 9 meV.", "Each mass is that of one parabolic band with as many holes and the same conductivity or Seebeck coefficient. Those are of the holes alone, and count the undoped crystal's own among them.", "The values without an axis are for grains of all orientations side by side. In so low a symmetry the axes are the conductivity's principal ones, which are found anew at each doping and temperature.", "While one sign of carrier conducts, the coefficient depends on how the relaxation time changes with energy, and not on its length. The second set of values has scattering in proportion to the density of states, which in doped crystals missed measurements by more, nearly always falling short, and sometimes had the wrong sign.", "The highest power factor is sought among the dopings of 10¹⁷ to 10²¹ per cm³ that give the coefficient the carriers' own sign, and leave the Fermi level within 0.5 eV of the gap.", "Doping only moves the Fermi level in the static crystal's bands, which is crude at 10²¹ per cm³. Phonon drag and polarons are left out, and whether the crystal can be so doped or so heated isn't calculated."], "caution": "Some of these results are doubtful; see the notes after them.", "structure": {"cell": {"a": 6.714, "b": 10.254, "c": 10.255, "alpha": 81.78, "beta": 70.9, "gamma": 83.74}, "sites": [["Ge", "1a", 0, 0, 0], ["Ge", "1a", 0.0008, 0.3736, 0.8759], ["Ge", "1a", 0.3724, 0.6059, 0.046], ["Ge", "1a", 0.5001, 0.8155, 0.062], ["Ge", "1a", 0.8728, 0.6735, 0.3581], ["Ge", "1a", 0.8739, 0.5506, 0.7305], ["Si", "1a", 0.0004, 0.2499, 0.2506], ["Si", "1a", -0.0003, 0.8787, 0.3754], ["Si", "1a", 0.0002, 0.755, 0.7478], ["Si", "1a", 0.0025, 0.498, 0.4966], ["Si", "1a", 0.3723, 0.8614, 0.2995], ["Si", "1a", 0.3725, 0.7369, 0.6708], ["Si", "1a", 0.3736, 0.1109, 0.5464], ["Si", "1a", 0.3746, 0.2329, 0.1717], ["Si", "1a", 0.3747, 0.4839, 0.4215], ["Si", "1a", 0.378, 0.9884, 0.9176], ["Si", "1a", 0.3794, 0.3597, 0.7941], ["Si", "1a", 0.4931, 0.6882, 0.4384], ["Si", "1a", 0.4962, 0.5636, 0.8082], ["Si", "1a", 0.499, 0.0631, 0.3134], ["Si", "1a", 0.5004, 0.1896, 0.9363], ["Si", "1a", 0.5008, 0.3127, 0.5613], ["Si", "1a", 0.5001, 0.4338, 0.1894], ["Si", "1a", 0.5002, 0.9393, 0.6854], ["Si", "1a", 0.8718, 0.1713, 0.857], ["Si", "1a", 0.8725, 0.0487, 0.2369], ["Si", "1a", 0.8722, 0.4203, 0.1126], ["Si", "1a", 0.8748, 0.2968, 0.4835], ["Si", "1a", 0.8739, 0.9249, 0.6084], ["Si", "1a", 0.8776, 0.7947, 0.982], ["Si", "1a", 0.9948, 0.6234, 0.1228], ["Si", "1a", 0.9994, 0.1264, 0.6239]], "relaxed_in": "r²SCAN", "starting_structure": "a calculated one from the Open Quantum Materials Database"}, "values": {"net_doping_per_cm3": [1e+18, 1e+19, 1e+20, 1e+21], "seebeck_coefficient_microvolt_per_K": {"300 K": [480, 291, 136, 29], "600 K": [586, 396, 208, 57], "900 K": [180, 425, 252, 82]}, "seebeck_coefficient_with_scattering_by_density_of_states_microvolt_per_K": {"300 K": [375, 196, 87, 15], "600 K": [506, 318, 152, 31], "900 K": [216, 366, 198, 48]}, "seebeck_coefficient_by_axis_microvolt_per_K": {"best conducting": {"300 K": [477, 289, 132, 30], "600 K": [584, 395, 207, 58], "900 K": [178, 425, 252, 87]}, "second": {"300 K": [482, 293, 138, 31], "600 K": [585, 396, 207, 60], "900 K": [156, 422, 256, 83]}, "third": {"300 K": [482, 292, 137, 27], "600 K": [587, 398, 211, 54], "900 K": [206, 429, 250, 77]}}, "conductivity_over_relaxation_time_1e18_per_ohm_m_s": {"300 K": [0.069, 0.69, 7.3, 70], "600 K": [0.073, 0.73, 7.4, 68], "900 K": [0.2, 0.75, 7.3, 65]}, "conductivity_over_relaxation_time_by_axis_1e18_per_ohm_m_s": {"best conducting": {"300 K": [0.073, 0.73, 7.7, 75], "600 K": [0.076, 0.76, 7.7, 72], "900 K": [0.21, 0.78, 7.5, 69]}, "second": {"300 K": [0.067, 0.67, 7.2, 70], "600 K": [0.072, 0.72, 7.3, 68], "900 K": [0.2, 0.74, 7.1, 66]}, "third": {"300 K": [0.066, 0.66, 7.0, 65], "600 K": [0.071, 0.7, 7.2, 64], "900 K": [0.19, 0.73, 7.1, 61]}}, "undoped_seebeck_coefficient_microvolt_per_K": {"600 K": -74, "900 K": -15}, "undoped_seebeck_coefficient_with_scattering_by_density_of_states_microvolt_per_K": {"600 K": 43, "900 K": 56}, "undoped_seebeck_coefficient_by_axis_microvolt_per_K": {"best conducting": {"600 K": -72, "900 K": -22}, "second": {"600 K": -92, "900 K": -38}, "third": {"600 K": -59, "900 K": 18}}, "undoped_conductivity_over_relaxation_time_1e18_per_ohm_m_s": {"600 K": 0.0096, "900 K": 0.19}, "undoped_conductivity_over_relaxation_time_by_axis_1e18_per_ohm_m_s": {"best conducting": {"600 K": 0.0099, "900 K": 0.2}, "second": {"600 K": 0.0097, "900 K": 0.19}, "third": {"600 K": 0.0092, "900 K": 0.18}}, "undoped_carriers_of_each_sign_per_cm3": {"600 K": 6e+16, "900 K": 1.3e+18}, "fermi_level_below_the_valence_band_top_eV": {"300 K": [-0.06, 0.0, 0.09, 0.35], "600 K": [-0.2, -0.08, 0.06, 0.34], "900 K": [-0.31, -0.18, 0.01, 0.33]}, "conductivity_mass_in_electron_masses": {"300 K": [0.41, 0.41, 0.39, 0.4], "600 K": [0.39, 0.39, 0.38, 0.41], "900 K": [0.39, 0.39, 0.39, 0.43]}, "seebeck_mass_in_electron_masses": {"300 K": [0.9, 0.95, 1.1, 0.98], "600 K": [1.1, 1.1, 1.1, 0.97], "900 K": [1.1, 1.1, 1.1, 0.96]}, "highest_power_factor_over_relaxation_time_1e10_W_per_m_K2_s": {"300 K": 14, "600 K": 37, "900 K": 59}, "doping_at_that_power_factor_per_cm3": {"300 K": 2e+20, "600 K": 2e+20, "900 K": 3e+20}, "seebeck_coefficient_at_that_power_factor_microvolt_per_K": {"300 K": 110, "600 K": 143, "900 K": 156}, "gap_of_these_bands_eV": 0.72}, "ground_state": {"method": "r²SCAN", "program": "dft", "energy_above_hull_meV_per_atom": 5, "magnetic_order": "none"}, "notes_on_the_results": {"notes": ["The undoped crystal's own electrons and holes change the coefficient by 10 μV/K or more up to 10¹⁹ per cm³ at 900 K, and the second set's often at heavier doping and lower temperature too. Those values hang on the gap, and on giving electrons and holes the same relaxation time. r²SCAN usually makes a gap too narrow. HSE06 gives these bands a gap of 1.07 eV.", "The bands have a gap of 0.72 eV, against a gap of 0.75 eV without spin–orbit coupling.", "Within 0.3 eV of their top, the valence bands have maxima at Γ (one valley, shared by 2 bands) and at Γ (one valley, 0.10 eV lower).", "The undoped values hang on the gap, and the coefficient above all on the assumption that electrons and holes have the same relaxation time. At 600 and 900 K the two sets disagree even in its sign, so the bands alone don't settle it. At 600 K they hold only for a perfect crystal, since a real one's defects can outnumber so few carriers. At 300 K the gap is too wide for the sums to give them.", "The remaining notes are on the crystal's structure and ground state.", "At its size, the gap in r²SCAN is typically 20 to 40% too narrow, by our tests, and can be under half the real one."]}, "run_times": {"this_property": ["r²SCAN+SOC single point with band energies, 5 runs (32 atoms, 40 k-points): from 4.2 min (bands at 38 k-points) to 13 min (bands at 144 k-points) on 16 vCPUs (Intel Xeon), summing to 43 min.", "BoltzTraP2, band interpolation and Boltzmann transport (32 atoms, 30 bands, 562 irreducible k-points): 10 s on 4 vCPUs (AMD EPYC).", "BoltzTraP2, band interpolation and search for valleys (32 atoms, 30 bands, 562 irreducible k-points): 6 s on 4 vCPUs (AMD EPYC).", "Together these used 12 vCPU-hours."]}}